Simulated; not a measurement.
{"formula": "P2Te2O9", "space_group": "Cc", "property": "point defect", "of": {"defect": "Mn on Te's site", "site": ["Te", "4a", 0.0252, 0.4697, 0.0574]}, "method": {"name": "DD-RSH-CAM supercell at one k-point, with the atoms held where r²SCAN left them after a search in PBEsol, and corrected for its size", "program": "VASP 6.6.1, with our DFT code for the band gap and the permittivities, and pydefect 0.10.1 for the correction", "known_error": "Only four levels of V to Ni in semiconductors were checked, which were 0.5 eV from measured ones on average and up to 1.2."}, "notes": ["Only the nearest neighbours are listed, so longer bonds may be left out.", "In our tests on nine oxides of Zn, Cd or main-group metals, DD-RSH-CAM's gap was always wider than the measured one, by 0.7 eV on average. So this gap may be too wide, and levels may lie nearer one edge or both than is given.", "The remaining notes are on the crystal's structure and ground state.", "The gap in r²SCAN is typically 20 to 30% too narrow, by our tests.", "With spin–orbit coupling a gap in r²SCAN is usually too narrow, so it needn't be nearer the real one than the gap without."], "caution": "Some of these results are doubtful; see the notes after them.", "structure": {"cell": {"a": 5.373, "b": 13.675, "c": 9.606, "beta": 103.4}, "sites": [["P", "4a", 0, 0.0971, 0], ["P", "4a", 0.0588, 0.1832, 0.5913], ["Te", "4a", 0.0252, 0.4697, 0.0574], ["Te", "4a", 0.256, 0.2104, 0.2947], ["O", "4a", 0.0051, 0.2039, 0.9519], ["O", "4a", 0.0103, 0.1909, 0.4268], ["O", "4a", 0.0411, 0.2831, 0.6618], ["O", "4a", 0.0736, 0.0934, 0.1651], ["O", "4a", 0.1932, 0.0352, 0.9415], ["O", "4a", 0.2297, 0.4455, 0.4416], ["O", "4a", 0.3296, 0.1407, 0.6469], ["O", "4a", 0.3566, 0.3842, 0.1314], ["O", "4a", 0.4754, 0.1082, 0.3872]], "relaxed_in": "r²SCAN", "starting_structure": "a measured one from the Crystallography Open Database"}, "values": {"host_band_gap_eV": 6.51, "stable_charges": null, "transition_levels": [{"charges": "+3/-1", "above_valence_band_eV": null, "below_conduction_band_eV": null}, {"charges": "-1/-2", "above_valence_band_eV": null, "below_conduction_band_eV": null}, {"charges": "-2/-3", "above_valence_band_eV": null, "below_conduction_band_eV": null}]}, "ground_state": {"method": "r²SCAN", "program": "our DFT code", "energy_above_hull_meV_per_atom": 0, "magnetic_order": "none"}, "notes_on_the_results": {"notes": ["Charges from +3 to −3 were calculated, in a supercell of 78 atoms whose images lie 10.6 Å apart. There, at one mean-value k-point, away from Γ, VASP relaxed 39 defect structures with PBEsol, and then, with r²SCAN, the best at each charge that the defect held. A relaxation stops, often at its first step in the second functional, once it is predicted to gain under 4 meV more in the first or 8 meV in the second, and that gain is counted. One that runs out of steps may have up to 50 meV left. The size correction (after Kumagai and Oba) uses a static permittivity of 12.9 to 19.0 by axis. Of two sites it is on the one that is lowest at a charge of +3, by 0.10 eV in PBEsol. Its other charges were started only there, and on another site its levels may differ.", "VASP then ran DD-RSH-CAM on six of the defect's structures and on the perfect cell, with the atoms held. Those are the states that were stable in r²SCAN or might become so, with any other spin that lay lowest in PBEsol but that neither of the two could hold, and the hybrid hasn't tested any other charge. The valence-band top is the perfect cell's highest level, moved by r²SCAN's step from its k-point to the true top, and the gap of 6.5 eV is DD-RSH-CAM's by our DFT code. These values leave out spin–orbit coupling, which narrows the ground state's gap by 0.14 eV. DD-RSH-CAM's share of exact exchange falls from 100% at short range to 27% at long range, which is the inverse of the crystal's electronic permittivity, and is half way between at 0.4 Å.", "As the Fermi level rises through the gap, the defect's charge seems to go from +3 to −1, then −2, then −3. (+3/−1) isn't settled: at a charge of +2, a further electron may well be held like the one before it, but this method can't show by how much. Whatever that state's energy, the charges +3 and +1 cross 1.26 eV above the valence-band top and 5.25 eV below the conduction-band bottom. The charge of −1 may not be stable at all, since the state at a charge of +2 may lie lower. (−1/−2) isn't settled, and came out 3.08 eV above the valence-band top and 3.43 eV below the conduction-band bottom. (−2/−3) isn't settled, and came out 5.50 eV above the valence-band top and 1.01 eV below the conduction-band bottom.", "Counting from the valence-band top, the study from r²SCAN's energies, in HSE06's gap of 5.1 eV, has (+3/0) unsettled at 0.38 eV; (0/−1) at 1.77 eV; (−1/−2) at 3.16 eV; (−2/−3) at 4.61 eV. That puts (0/−1) 3.30 eV, (−1/−2) 1.91 eV and (−2/−3) 0.46 eV below HSE06's conduction-band bottom. Not all of that study's levels are settled.", "At a charge of +3, with two unpaired electrons and 50% of the atoms' spin on one Mn, it has 5 O at 1.75 to 1.89 Å, where Te had 5 O at 1.92 to 2.13 Å, and lies 0.3 Å off the site. At a charge of −1, with four unpaired electrons and 96% of the atoms' spin on one Mn, it has 5 O at 1.92 to 1.96 Å, where Te had 5 O at 1.92 to 2.13 Å. At a charge of −2, with five unpaired electrons and 97% of the atoms' spin on one Mn, it has 5 O at 2.01 to 2.14 Å, where Te had 5 O at 1.92 to 2.13 Å. At a charge of −3, with four unpaired electrons and 82% of the atoms' spin on one Mn, it has 5 O at 2.01 to 2.14 Å, where Te had 5 O at 1.92 to 2.13 Å.", "At a charge of +3, DD-RSH-CAM leaves a force of 2.3 eV/Å, net of any in the perfect cell, on an atom, so that state might gain up to some tenths of an eV by relaxing.", "At a charge of −3 at least one starting structure didn't settle, or rearranged the whole cell, and is left out. Where Mn has a partly filled d or f shell, its levels are less sure, since its structures and spins come from semilocal functionals, and a hybrid too can misplace such a shell. At a charge of +3 the host's own atoms have taken moments in the hybrid, which the runs without spin lack. That can make it far too stable, so these levels and energies can't be trusted.", "These further numbers aren't settled. By DD-RSH-CAM's own states, at +3, +1, 0, −1, −2 and −3, (+3/−1) lies 1.22 eV above the valence-band top."]}, "run_times": {"this_property": ["Our DFT code, r²SCAN DFPT permittivity and Born charges with their ground state (26 atoms, 30 k-points, further k-points of its own for the field's response): 25 s on 16 vCPUs (AMD EPYC).", "Our DFT code, RPA@r²SCAN dielectric matrix at one q-point with its ground state (26 atoms, 3 k-points, 1,432 empty bands, 150 eV screening cutoff): 82 s on 16 vCPUs (AMD EPYC).", "Our DFT code, DD-RSH-CAM single point (26 atoms, 20 k-points): 2.5 min on 16 vCPUs (AMD EPYC).", "Our DFT code, DD-RSH-CAM's screened stand-in single point with band energies (26 atoms, 20 k-points, bands at 2 k-points): 2.5 min on 16 vCPUs (AMD EPYC).", "Our DFT code, r²SCAN single point (26 atoms, 30 k-points): 17 s on 4 vCPUs (AMD EPYC).", "Our DFT code, HSE06 single point with band energies (26 atoms, 20 k-points, bands at 2 k-points): 90 s on 16 vCPUs (AMD EPYC).", "Our DFT code, r²SCAN single point with band energies (26 atoms, 75 k-points, bands at 4 k-points): 15 s on 16 vCPUs (AMD EPYC).", "Our DFT code, r²SCAN DFPT Γ-point phonons, permittivity and Born charges with their ground state (26 atoms, 30 k-points, further k-points of its own for the field's response): 74 s on 16 vCPUs (AMD EPYC).", "pydefect, finite-size charge corrections, 43 runs: 2 to 3 s each on 4 vCPUs, summing to 94 s.", "Its runs, timed or not, include those on the perfect crystal, and the semilocal search for the defect's structures."]}}